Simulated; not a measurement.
{"formula": "C2I2F4", "space_group": "P2_1/c", "property": "orbital make-up of the electronic states", "method": {"name": "r²SCAN+rVV10, with Löwdin's projections of the states", "program": "our DFT code", "known_error": "In our tests on 61 crystals, our DFT code and VASP agreed within 0.05 eV on a centre and 1 point on a share nine times in ten, but another choice of orbitals often changes a share by 10 to 60% of itself, and typically moves a centre by 0.1 eV, or by 0.3 for an early metal's d and 0.7 for a metal's p."}, "notes": ["Our DFT code projects the states on free atoms' orbitals, made orthogonal by Löwdin's method, and our own script averages over energy, so counts and shares are approximate.", "A shell's centre is the mean energy of the middle 80% of its filled states, over all its element's atoms, and its marks are the means around their 10% and 90% points. Its count includes its share of the bonds, so a formally empty shell has one too.", "Energies are from the valence-band top, and states are counted down to −12 eV. A shell may have gaps between its marks, so its centre is a mean and needn't be a level. Weight in a distant band can pull a mark far out, and the centre too.", "The shares of the highest filled and the lowest empty state are means over any states that are degenerate with them. Those within 0.3 eV can differ, since a flatter band nearby can outweigh that state.", "The rest of the states lies in shells that aren't named, such as most elements' outer s, or in no orbital, as between the atoms.", "These states are calculated without spin–orbit coupling, which would split I 5p.", "The remaining notes are on the crystal's structure and ground state.", "In a crystal of molecules, the gap in r²SCAN+rVV10 was typically 35 to 45% narrower than by G₀W₀ in our tests.", "With spin–orbit coupling a gap in r²SCAN+rVV10 is usually too narrow, so it needn't be nearer the real one than the gap without."], "caution": "Some of these results are doubtful; see the notes after them.", "values": {"filled_shells": {"C 2p": {"electrons_per_atom": 1.7, "centre_eV": -7.21, "lower_mark_eV": -10.2, "upper_mark_eV": -1.9}, "I 5p": {"electrons_per_atom": 4.9, "centre_eV": -0.85, "lower_mark_eV": -3.5, "upper_mark_eV": -0.1}, "F 2p": {"electrons_per_atom": 5.2, "centre_eV": -5.94, "lower_mark_eV": -9.4, "upper_mark_eV": -3.5}}, "shares_within_0.3_eV_of_the_valence_band_top_percent": {"I 5p": 94, "F 2p": 3, "C 2p": 2, "the rest": 1}, "shares_within_0.3_eV_of_the_conduction_band_bottom_percent": {"I 5p": 57, "C 2p": 19, "F 2p": 3, "the rest": 20}, "shares_of_the_highest_filled_state_percent": {"I 5p": 94, "F 2p": 3, "C 2p": 2, "the rest": 1}, "shares_of_the_lowest_empty_state_percent": {"I 5p": 57, "C 2p": 19, "F 2p": 3, "the rest": 21}}, "structure": {"cell": {"a": 6.505, "b": 5.833, "c": 9.496, "beta": 118.46}, "sites": [["C", "4e", 0.0801, 0.0468, 0.4676], ["I", "4e", 0.3149, 0.1885, 0.1256], ["F", "4e", 0.0509, 0.6359, 0.178], ["F", "4e", 0.2092, 0.6238, 0.9567]], "relaxed_in": "r²SCAN+rVV10", "starting_structure": "a calculated one from the Materials Cloud three-dimensional crystals database, as copied in the data set Massive Atomic Diversity"}, "ground_state": {"method": "r²SCAN+rVV10", "program": "our DFT code", "energy_above_hull_meV_per_atom": 262, "magnetic_order": "none"}, "notes_on_the_results": {"notes": ["What a shell has below the lowest energy that is counted, as in the 2s bands of N, O and F, is left out, so its count can be short. That limit may run through a band here, so the marks and centres of C 2p may depend on it."]}, "run_times": {"this_property": ["Our DFT code, r²SCAN+rVV10 single point with density of states (16 atoms, 60 k-points, 630-point k-mesh for the density of states): 72 s on 16 vCPUs (Intel Xeon)."]}}